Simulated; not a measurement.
{"formula": "Sc5Rh4Cu", "space_group": "P4/mmm", "property": "electric field gradients and quadrupole couplings", "method": {"name": "r²SCAN", "program": "dft", "known_error": "In our tests on 74 crystals, 83 quadrupole couplings of various elements lay typically 10% from the measured ones, and within 25% four times in five, though small ones can be far off."}, "notes": ["The gradients are for atoms at rest. Vzz is the tensor's principal value of largest size. A coupling is the size of eQVzz/h, for the isotope's tabulated quadrupole moment Q (Stone, IAEA, INDC(NDS)-0833, 2021). A site's number counts its element's sites in the structure's order."], "caution": "Some of these results are doubtful; see the notes after them.", "values": {"sites": {"Sc1": {"Vzz_1e21_V_per_m2": -0.55, "asymmetry": 0.0, "isotope": "45Sc", "quadrupole_coupling_size_MHz": 2.94, "highest_NQR_line_MHz": 0.63}, "Sc2": {"Vzz_1e21_V_per_m2": -0.73, "asymmetry": 0.0, "isotope": "45Sc", "quadrupole_coupling_size_MHz": 3.88, "highest_NQR_line_MHz": 0.831}, "Sc3": {"Vzz_1e21_V_per_m2": -1.16, "asymmetry": 0.0, "isotope": "45Sc", "quadrupole_coupling_size_MHz": 6.15, "highest_NQR_line_MHz": 1.32}, "Rh1": {"Vzz_1e21_V_per_m2": 1.52, "asymmetry": 0.0}, "Rh2": {"Vzz_1e21_V_per_m2": 1.33, "asymmetry": 0.0}, "Cu": {"Vzz_1e21_V_per_m2": 0.66, "asymmetry": 0.0, "Vzz_axis": "along c", "isotope": "63Cu", "quadrupole_coupling_size_MHz": 3.5, "highest_NQR_line_MHz": 1.75}}}, "structure": {"cell": {"a": 3.186, "c": 16.396}, "sites": [["Sc", "1a", 0, 0, 0], ["Sc", "2g", 0, 0, 0.1987], ["Sc", "2g", 0, 0, 0.398], ["Rh", "2h", 0.5, 0.5, 0.0992], ["Rh", "2h", 0.5, 0.5, 0.2985], ["Cu", "1d", 0.5, 0.5, 0.5]], "relaxed_in": "r²SCAN", "starting_structure": "a calculated one from the Open Quantum Materials Database"}, "ground_state": {"method": "r²SCAN", "program": "dft", "energy_above_hull_meV_per_atom": 4, "magnetic_order": "none"}, "notes_on_the_results": {"notes": ["At Cu, a coarser mesh of k-points changes the gradient by 13%.", "By Löwdin's projections, Cu's d orbitals hold 9.70 electrons, and dxy + dx²−y² − (dxz + dyz)/2 − dz² is −0.01, with z along the axis of Vzz. These counts move charge from anions to cations, so they compare only between sites with like neighbours, and to about 0.03 electron. A positive imbalance makes Vzz more positive, but uneven p orbitals, which aren't counted, often outweigh it.", "At Sc1, Sc2, Sc3, Rh1 and Rh2, a coarser mesh of k-points may change the gradient by up to a quarter, or by 0.04 × 10²¹ V/m² where it is small."]}, "run_times": {"this_property": ["r²SCAN single point with electric field gradients, 2 runs (10 atoms): 13 s (1,176 k-points) and 19 s (2,400 k-points) on 16 vCPUs (AMD EPYC).", "r²SCAN single point (10 atoms, 512 k-points): 19 s on 4 vCPUs (AMD EPYC).", "Together these used 9.8 vCPU-minutes."]}}